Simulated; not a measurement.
{"formula": "Sc2TeSe2", "space_group": "Immm", "property": "vacancy", "of": {"defect": "Sc vacancy", "charge": 0}, "method": {"name": "r²SCAN+rVV10 supercell, relaxed in a fixed cell", "program": "dft", "known_error": "In 25 pure metals the vacancy's energy was 0.3 eV from the measured one on average and up to 1.1 eV off, and five vacancies other than O's in compounds with a gap were 0.2 to 1.1 eV too low; no alloy or metallic compound was checked, and of magnetic compounds only two oxides, whose O vacancies were 0.3 and 0.9 eV too high."}, "notes": ["It is in a supercell of 60 atoms that repeats every 10.7 Å.", "In the compound the chemical potential of Sc is at most its element's, and wherever it is lower, the vacancy costs less by as much.", "This functional tends to spread holes that may really be localised, with a distortion and a deep level, and no starting structure was made to localise a single one.", "Only the neutral defect was calculated, though in a crystal with a gap a charged one may cost less.", "The values leave out spin–orbit coupling.", "The remaining notes are on the crystal's structure and ground state.", "Without spin–orbit coupling, a narrow gap in r²SCAN+rVV10 of a compound of Sb, Te, Hg or Tl can be too wide as well as too narrow.", "With spin–orbit coupling a gap in r²SCAN+rVV10 is usually too narrow, so it needn't be nearer the real one than the gap without."], "caution": "Some of these results are doubtful; see the notes after them.", "values": {"formation_energy_with_its_atom_put_in_its_element_eV": 6.28, "the_same_with_no_atom_moved_eV": 6.7, "element_as": "hcp Sc (space group P6_3/mmc, ferromagnetic in r²SCAN+rVV10, unlike the real metal; the moments lower that metal by about 40 meV per Sc atom)", "change_of_net_moment_muB": null}, "structure": {"cell": {"a": 3.96, "b": 5.354, "c": 12.522}, "sites": [["Sc", "4i", 0, 0, 0.1687], ["Te", "2b", 0, 0.5, 0.5], ["Se", "4j", 0.5, 0, 0.3142]], "relaxed_in": "r²SCAN+rVV10", "starting_structure": "a calculated one, made by putting other elements into a structure from the Materials Project or the Crystallography Open Database and relaxing it with the learned potential PET-OMat"}, "ground_state": {"method": "r²SCAN+rVV10", "program": "dft", "energy_above_hull_meV_per_atom": 33, "magnetic_order": "none"}, "notes_on_the_results": {"notes": ["Relaxing moves the nearest atoms: 4 Se by 0.05 Å outwards on average; 2 Te by 0.04 Å inwards.", "It has no moment in this cell, where both spins share an odd number of electrons equally, though a lone vacancy would have at least one unpaired. The crystal's gap in r²SCAN+rVV10 is 0.90 eV, and the vacancy leaves 3.0 holes in the valence band or near it. Electrons or holes crowd the band of so small a cell, and an estimate of that, 0.69 eV, has been taken off the energy. Even so, the vacancy's energy can lie 0.5 eV from a lone one's.", "A learned potential (PET-OMat) gave DFT its first guess, and found no other low minimum by pushing the atoms around this vacancy. Seven further starting structures for DFT had a new bond between two of the vacancy's anions, or one anion moved into the empty site. Those gave no clearly lower form. Also relaxed: the same site from a starting structure with an anion in the empty site, 0.55 eV higher (its largest move is Se's 0.91 Å and its shortest new contact is Se–Te at 2.68 Å); the same site from a starting structure with an anion in the empty site, 0.70 eV higher (its largest move is Te's 1.56 Å and its shortest new contact is Se–Te at 2.57 Å); the same site from a starting structure with bonded anions, 0.71 eV higher (its largest move is Te's 1.13 Å and its shortest new contact is Se–Te at 2.64 Å); the same site from a starting structure with bonded anions, 0.77 eV higher. A hybrid might put the form with bonded anions lowest, since a functional without exact exchange favours holes that are spread out. HSE with 34.5% exact exchange and spin–orbit coupling puts the Te–Te pair of CdTe's Cd vacancy 0.52 eV under the tetrahedral form (Kavanagh et al., arXiv:2103.00984)."]}, "run_times": {"this_property": ["The learned potential PET-OMat, relaxations of a supercell with a vacancy (59 atoms, 1 defect position): 29 s on 16 vCPUs (Intel Xeon).", "r²SCAN+rVV10 relaxation in a fixed cell, 2 runs (8 k-points): 94 s (59 atoms, 4 steps) and 94 s (60 atoms, 5 steps) on 16 vCPUs (Intel Xeon).", "r²SCAN+rVV10 single point, 5 runs: from 10 s (5 atoms, 432 k-points) to 2.8 min (59 atoms, 36 k-points) on 16 vCPUs (Intel Xeon), summing to 7.3 min.", "r²SCAN+rVV10 relaxation in a fixed cell, 7 runs (59 atoms, 8 k-points): from 44 s (7 steps) to 2.7 min (spin-polarised, 7 steps) on 16 vCPUs (Intel Xeon), summing to 10 min.", "r²SCAN+rVV10 relaxation in a fixed cell, 2 runs (59 atoms, 8 k-points): 7 s (spin-polarised, 5 steps) and 7 s (11 steps) on one H100 GPU.", "r²SCAN+rVV10 single point, 5 runs (59 atoms, 8 k-points, spin-polarised): 3.1 to 6.4 min each on 4 vCPUs (Intel Xeon), summing to 27 min.", "r²SCAN+rVV10 single point, 3 runs (59 atoms): from 5 s (8 k-points, spin-polarised) to 6 s (36 k-points) on one H100 GPU, summing to 16 s.", "r²SCAN+rVV10 single point, 8 runs (59 atoms, spin-polarised): from 37 s (8 k-points) to 5.2 min (36 k-points) on 16 vCPUs, summing to 14 min.", "Together these used 11 vCPU-hours and 30 s of an H100.", "Its runs, timed or not, include those on the perfect crystal, but not any shared ones behind its element's energy."]}}